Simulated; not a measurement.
{"film": "W", "face": "W(110)", "precursor": "WCl6", "co_reactants": ["(CH3)2NNH2"], "about": "A calculated cycle of thermal atomic layer deposition (ALD), in growth on one face of the film itself, so it says nothing of nucleation on another material. Its values are calculated, and use a measurement only where they say so. The precursor and the process may never have been tried, and volatility wasn't calculated. * marks an adsorbed species, (g) a gas and (s) a solid. Formulas show which atoms are joined, and no multiple bonds.", "caveat": "In rev-vdW-DF2's tests of this slab with Cl, CO and an adatom, a finer k-mesh than the energies' moved an energy of adsorption by up to 0.04 eV (2.1%), a wider cell (where the site was the same) by 0.010 eV (0.5%), and more held layers by 0.02 eV (0.8%), where the percentages are of those energies' mean size.", "series": ["Thermal ALD on W(110) with (CH3)2NNH2, in which the metal's precursor changes", "Thermal ALD on W(110) from WCl6, in which the co-reactant changes", "Thermal ALD from WCl6 and (CH3)2NNH2, in which the film or its face changes"], "conditions": "WCl6 at 10 Pa for 2 s, then (CH3)2NNH2 at 100 Pa for 10 s, each followed by 5 s in vacuum.", "method": {"slab": "The slab was cut from the crystal at rev-vdW-DF2's lattice (a = 3.172 Å), and is 6.7 Å thick, with its lowest 50% of atoms held.", "dft": "Plane-wave PAW DFT in our DFT code. Each adsorbed fragment and each step was calculated alone on a slab about 11 to 14 Å wide. Learned potentials proposed poses and paths, and rev-vdW-DF2 gave the structures and the adsorbates' harmonic vibrations. r²SCAN+rVV10, optB88-vdW and RPBE are single points on those. optB88-vdW is close kin to rev-vdW-DF2, so their agreement shows little. RPBE has no dispersion, and can leave a molecule unbound on those structures, which acts as a false barrier to its landing, so its kinetics means little for bulky precursors.", "network": "The steps were listed by rule: the loss of each ligand, the scissions of small fragments, chosen transfers of H and of ligands, and the ways to volatile products. A step outside that list may be faster. A metal complex or silane that any of our cycles doses is taken only in the pose in which it lands, even where a step makes it on the face. Some have a form that is lower by 0.2 to about 2 eV, so such a step can be far too slow. A larger ligand breaks down only by the one or two routes that a rough search with the learned potential PET-MAD found easiest, and takes H in one order. That choice matters: for one Ru precursor, adding other cycles' carbon fragments cut the growth 7 to 600 times, and the precursor's own deposition thousands of times.", "rates": "Harmonic transition-state theory, on the adsorbates' own modes less a saddle's lowest, with those under 50 cm⁻¹ raised to that, and ideal gases with their full entropy. There's no tunnelling, and equivalent paths count once. Diffusion and a molecule's landing in its adsorbed state are assumed to have no barrier. An atom joins or leaves a solid, with no barrier, as a bare adatom. On a flat face a lone one usually lies well above the solid, so the last ligand may leave more easily at a real step or island. A metal atom can also do so with one of the face's O, as at a kink, and in a further run with one halogen. Either can give etching, which may or may not be real. Where DFT's layers of a compound film's own elements, or of Al or Zn, gather into islands, atoms also pass straight between those and the solids, which can speed etching as well as growth, though a step's values are a lone adatom's. Other atoms first have to leave theirs.", "simulation": "Our own mean-field rate equations, with 15 sites a nm² and nothing fitted to measurements, ran from the clean face for up to 100 cycles. Residues can go on building up for thousands, so even a growth that isn't marked as still changing may later fall, or stop. By-products never return, one with a metal, Si or B but no C or H leaves no faster than its vapour pressure in that functional allows (where it isn't also a reactant, and the calculated solids and 100 Pa of O2 can make it up; RPBE's is often many powers of ten above the others', and can give false etching), and the face keeps its structure. In a cycle, residues stay on top and block the face, and a solid that their chemical potentials favour is only noted. The precursor was also run by itself, on the steps that all its cycles on this face share, and once more with its metal's carbides, nitrides, oxides and phosphides free to grow and one atomic layer of the film within reach. Any carbon of its own can also become graphite, with no barrier, in a third such run, and in no other. In those three its own O, and its N except on a nitride, are crowded as its other fragments are. No other solid has a surface of its own, so the model can miss the growth of an oxide that ends a real window. The cycles ended sooner only where they repeated exactly, or were very slow to integrate. Any others are marked as still changing if their deposit varied by over 5% plus 0.005 atoms a nm² in the last 30, unless they swing. A swing's mean can depend on the time steps. Bare foreign adatoms that are under 1e-20 a site name no solid, unless the face also holds islands of them, or bare carbon chains.", "crowding": "A fragment's binding weakens as in DFT's layers of it, or of one with the same two or more atoms other than H, and steeply beyond the densest, which a small cell can make too sharp for a large ligand. Any other, and NH3, is raised by the layer's spreading pressure times its van der Waals footprint, and if it's volatile by at most its binding. Any attraction in DFT's layers is left out, unless single atoms gather into islands. A gas with a calculated vapour pressure counts as volatile above 1e-4 Pa, a sharp switch that can itself start or stop the growth. Only this cycle's own layers lend their curves, so another cycle on this face may crowd the same fragment differently. A molecule that may lie on top of the layer takes almost no room, so one that evaporates slowly can pile up past a layer. A metal complex's saddle is raised as its reactants are, and any other by the mean of its two sides. There are no hydrogen bonds between unlike species, so NH3 and H2O are hindered too much. In 5678 of our rev-vdW-DF2 calculations of a fragment or a saddle in a layer of another, made after this rule was chosen, the mean rise was 0.52 eV, and 0.80 eV by this rule, whose mean error was 0.50 eV (77% of the rises' mean size). 40% of those layers were of O, CO, Cl or F, and 75% on pure metals. A full layer can jam, since a step's products need their whole size in it, which can give a false lack of growth. Growth can be very sensitive to those sizes: making one residue 7% smaller cut one cycle's a hundredfold, and giving fragments that differ only in H their own sizes, in place of one, moved some onsets by over 200 K, in several functionals alike. The model also assumes that H crowds only H, that bare metal atoms crowd only each other, that a co-reactant's own O, N, halogen, Si, B, Al or Zn species crowd only each other (but for O beside a halide or oxide precursor), and that all the rest crowd each other. In DFT's layers those groups do crowd each other. The assumption stands in for a real layer's defects and for reactions on top of it, so the groups' amounts can add up to more than a real face holds. One further run has a single group. Where a layer was calculated in two cells, and its lone fragment binds more strongly in the wider one than in the narrower, that gain is left out, as is any smaller repulsion."}, "checks_against_measurements": ["This model missed our pass mark against published processes (70% of each outcome right, and temperatures within 50 K, better than guessing their median and 75% in order). So did an earlier version, whose cases guided its changes. It ran at its own doses, on flat faces, and is fitted to no case, but wasn't built blind to any. Growth counted, self-limited or not, at any temperature that the paper tried, unless one foreign solid stayed favoured. The figures are rev-vdW-DF2's. Its new cases are too few for a pass. Of 6 processes that grew the metal, it grew it in 3, but all of those are just old cases with one more dose. In 6 that grew an oxide or a nitride, it grew no metal, but nothing else either. For 7 precursors, its temperatures of decomposition were a mean 219 K from the published ones (42% of the absolute temperature; +162 K with its sign), or 120 K (23%; +40 K) if their carbon can become graphite, against 85 K for guessing their median. Many of the published ones are only upper bounds, and one is disputed. On the old cases, which are no test of the changes, it grew the metal in 19 of the 24 that did (RPBE in 4, and rev-vdW-DF2 in 2 if every adsorbate crowds every other), and wrongly in 3 of the 11 that didn't. It was off by 78 K (16%; +58 K) in 18 lowest reported temperatures of growth, against 47 K for guessing, and by 267 K (50%; +255 K) in 8 of decomposition, or 126 K (24%; +37 K) with graphite, against 86 K. Temperatures outside 50 to 650 °C count as those ends, and without graphite 9 of the 15 precursors didn't decompose below 650 °C. Most of the processes that grew the metal burn the ligands of Ru, Rh or Ir, and none confirms the model's growth from a chloride, or of a silicide or an aluminide.", "The model also missed our pass mark on published processes for Co, Cu, Ni, Pt, W and four nitrides, with no silicide or aluminide among them. They were listed beforehand, but the model was then changed after runs on closely related cycles, and a few weren't calculated. In rev-vdW-DF2 it grew the metal in 13 of 15 that did (7 if every adsorbate crowds every other, and 4 in RPBE), though two of those were only a Cu precursor's own decomposition. The count stayed at 13 until more of nitrogen's steps were added, which made it 14, but that came after these results had been seen, so the gain is no test. It grew the metal in just 2 of 12 more that had been set aside as poorer tests. It grew a conducting nitride in 2 of 10 that did, and only from 450 °C. Of 28 that gave an oxide, another nitride or nothing, it wrongly grew the conductor in 11 (4 with that crowding), and nothing in 14. With O₂ or O₃ as the only co-reactant, all 12 processes of Co, Cu, Ni and W really gave oxides, but it gave the metal in 7. It was off by a mean 122 K (23% of the absolute temperature; +89 K with its sign) in 11 lowest reported temperatures of growth, most of all on the nitrides, against 79 K for guessing their median. In 11 temperatures of decomposition, many only bounds and none on Cu or Ni, it was off by 264 K (51%; +264 K), or 135 K (26%; +84 K) with graphite, against 66 K. Those figures count as 650 °C the 2 that didn't grow below that, and the 7 that didn't decompose (1 with graphite).", "Against the tabulated enthalpies of 26 whole reactions of 12 precursors (halides, carbonyls and RuO₄), for each molecule of precursor, the mean absolute error was 1.57 eV (47% of the mean size) in rev-vdW-DF2, 1.59 (47%) in r²SCAN+rVV10, 1.94 (57%) in optB88-vdW and 1.76 (52%) in RPBE. Every one was too far uphill in every method, so the methods' spread doesn't show this error. VASP repeated three of them in all but RPBE, and was a further 0.05 to 0.36 eV uphill (2% to 13% of the error). In rev-vdW-DF2, 93 differences between them of over 0.3 eV (5.1 on average) were 15% off, and 95% had the right sign. So rev-vdW-DF2 missed our pass mark (0.5 eV and 15%). For 3 that burn two precursors' ligands, the mean absolute error was 5.53 eV (8.9% of the mean size) in rev-vdW-DF2, 4.46 (7.1%) in r²SCAN+rVV10, 5.67 (9.1%) in optB88-vdW and 4.88 (7.8%) in RPBE. So rev-vdW-DF2 missed our pass mark (the same).", "Against 15 barriers of small molecules on Ru, Rh, Ir and NiAl, derived from measurements (three are those of functionals that match molecular beams, one of them RPBE), the mean absolute error was 0.41 eV (46% of the mean size) in rev-vdW-DF2, 0.50 (55%) in r²SCAN+rVV10, 0.35 (39%) in optB88-vdW and 0.16 (18%) in RPBE. On average rev-vdW-DF2 put the 7 from the gas 0.56 eV (77%) too low, the 5 splittings on the surface 0.29 eV (31%) too low and the 3 recombinations 0.28 eV (22%) too high. In rev-vdW-DF2, 29 differences between them of over 0.2 eV (0.87 on average) were 58% off, and 86% had the right sign. So rev-vdW-DF2 missed our pass mark (0.2 eV and 25%, with differences under 50% off and 85% right in sign). RPBE met it. Trends between faces are barely tested. No measured case had a halogen, a precursor or a large ligand, or was on Mo or a silicide.", "Against 9 binding energies of H, O and small molecules on Ru, Rh and Ir, derived from measurements, the mean absolute error was 0.33 eV (29% of the mean size) in rev-vdW-DF2, 0.49 (43%) in r²SCAN+rVV10, 0.33 (29%) in optB88-vdW and 0.29 (25%) in RPBE. In rev-vdW-DF2, all of them were too strong. RPBE's error is mostly that of NH₃ and two alkanes, which it binds too weakly or not at all. In rev-vdW-DF2, 7 differences between them of over 0.2 eV (0.61 on average) were 25% off, and 100% had the right sign. So rev-vdW-DF2 missed our pass mark (0.2 eV and 25%, with differences under 50% off and 85% right in sign). Trends between faces are barely tested. No measured case had a halogen, a precursor or a large ligand, or was on Mo or a compound."], "this_network": {"fragments": 57, "steps": {"with a saddle": 88, "with an estimated top": 6, "dropped, since a fragment of theirs falls apart by itself": 1}, "layers": 12}, "how_steps_are_given": "Each functional's list is the reaction energy and the barrier (electronic, in eV), and log10 of the rate constant per second at 200, 300 and 400 °C. All are for the bare face, and count from reactants that lie apart, so crowding changes them. A rate is the constant times each reactant's coverage, and a landing's is for one site at its dose's pressure. The bonds and the prefactor are rev-vdW-DF2's, and the prefactor goes with the electronic barrier at 300 °C. The lists of fastest steps rank only scissions, chosen transfers and desorption, and not additions or most other reverse steps, which may be faster.", "cycle": {"simulation": "rev-vdW-DF2's at 400 °C", "outcome": "no growth of W, with solid C favoured", "route": "A closed route for one unit of film, which doesn't run at any useful rate. It's pieced together from the commonest steps in any of that simulation's cycles, with a preference for taking up a co-reactant and for ordinary by-products.", "net": {"reaction": "WCl6(g) + 2 (CH3)2NNH2(g) → W(s) + 2 CH3NCH2(g) + N2(g) + 6 HCl(g)", "electronic energy, and free energy at 200, 300 and 400 °C with each gas at 1 bar, in eV": {"rev-vdW-DF2": [2.39, -2.66, -3.54, -4.42], "r²SCAN+rVV10": [2.62, -2.43, -3.31, -4.19], "optB88-vdW": [2.57, -2.47, -3.35, -4.24], "RPBE": [1.17, -3.87, -4.75, -5.63]}, "agreement": "The functionals agree on the sign at 300 °C, where they differ by up to 1.44 eV, or 39% of its mean size.", "by_other_methods": {"about": "Enthalpy at 298 K, partly from measurement. The gases and the solid's free atoms are in each method, in Gaussians, with rev-vdW-DF2's vibrations. The atoms condense by their elements' measured enthalpies of sublimation (CRC Handbook, 2000), and a compound forms from its elements in rev-vdW-DF2. It has no spin–orbit coupling, whose lowering of a heavy atom would put deposition further downhill. No rate or simulation uses it. Against the tabulated enthalpies of 12 reductions of gaseous halides and oxides by H₂, the mean absolute error was 0.46 eV (20% of the mean size) in ωB97M-V, 0.55 (23%) in ωB97M(2) and 0.35 (15%) in CCSD(T). So ωB97M-V missed our pass mark (0.5 eV and 15%). On the 26 reactions by which the slabs' methods were checked, the mean absolute error was 0.72 eV (21% of the mean size) in ωB97M-V, 0.85 (25%) in ωB97M(2) and 0.32 (9.4%) in CCSD(T). On the 3 that burn ligands, the mean absolute error was 1.68 eV (2.7% of the mean size) in ωB97M-V, 1.68 (2.7%) in ωB97M(2) and 0.32 (2.1%) in CCSD(T) (on the 1 that gave a value). No scored case had Rh or Ir.", "enthalpy_at_25_°C_eV": {"CCSD(T)": -0.2, "ωB97M-V": -0.21, "ωB97M(2)": 0.39}}}, "doses": [{"dose": "WCl6", "sum": "WCl6(g) → W(s) + 6 Cl*", "steps": [{"step": "WCl6(g) → WCl6*", "rev-vdW-DF2": [-3.15, 0.0, 3.6, 3.6, 3.5], "r²SCAN+rVV10": [-3.8, 0.0, 3.6, 3.6, 3.5], "optB88-vdW": [-3.18, 0.0, 3.6, 3.6, 3.5], "RPBE": [-1.64, 0.0, 3.6, 3.6, 3.5]}, {"step": "WCl6* → WCl5* + Cl*", "rev-vdW-DF2": [-3.97, 0.14, 11.3, 11.6, 11.7], "r²SCAN+rVV10": [-4.12, 0.13, 11.4, 11.7, 11.8], "optB88-vdW": [-3.73, 0.11, 11.7, 11.9, 12.0], "RPBE": [-3.22, 0.0, 13.0, 13.1, 13.0], "bonds_at_the_saddle": "W–Cl 3.34 Å", "log10_prefactor": 12.8}, {"step": "WCl5* → WCl4* + Cl*, with no saddle by assumption", "note": "Many starts of WCl5* fell apart as they relaxed on the learned potential PET-MAD, so the simulation lets it split and rejoin with no saddle, beside any path that has one. DFT didn't test that.", "reaction_energy_eV": {"rev-vdW-DF2": -0.87, "r²SCAN+rVV10": -0.96, "optB88-vdW": -0.84, "RPBE": -0.74}}, {"step": "WCl4* → WCl3* + Cl*", "note": "In DFT further bonds parted beyond its top.", "rev-vdW-DF2": [-0.52, 0.02, 12.6, 12.6, 12.6], "r²SCAN+rVV10": [-0.58, 0.0, 12.8, 12.8, 12.8], "optB88-vdW": [-0.53, 0.03, 12.5, 12.5, 12.6], "RPBE": [-0.84, 0.07, 12.1, 12.2, 12.3], "bonds_at_the_saddle": "W–Cl 2.79 Å", "log10_prefactor": 12.8}, {"step": "WCl3* → WCl2* + Cl*", "rev-vdW-DF2": [-0.89, 0.41, 8.5, 9.3, 9.8], "r²SCAN+rVV10": [-1.0, 0.43, 8.3, 9.1, 9.6], "optB88-vdW": [-0.84, 0.41, 8.5, 9.3, 9.8], "RPBE": [-0.68, 0.56, 6.9, 7.9, 8.6], "bonds_at_the_saddle": "W–Cl 2.46 Å", "log10_prefactor": 12.8}, {"step": "WCl2* → WCl* + Cl*", "rev-vdW-DF2": [0.08, 0.74, 5.3, 6.7, 7.7], "r²SCAN+rVV10": [-0.05, 0.8, 4.7, 6.2, 7.3], "optB88-vdW": [0.09, 0.75, 5.3, 6.7, 7.7], "RPBE": [-0.1, 0.79, 4.8, 6.3, 7.3], "bonds_at_the_saddle": "W–Cl 3.09 Å", "log10_prefactor": 13.2}, {"step": "WCl* → W* + Cl*", "rev-vdW-DF2": [-0.03, 0.47, 7.5, 8.4, 9.0], "r²SCAN+rVV10": [-0.03, 0.55, 6.6, 7.6, 8.3], "optB88-vdW": [0.03, 0.49, 7.3, 8.2, 8.8], "RPBE": [0.32, 0.77, 4.3, 5.7, 6.7], "bonds_at_the_saddle": "W–Cl 2.92 Å", "log10_prefactor": 12.5}, {"step": "W* → W(s)", "reaction_energy_eV": {"rev-vdW-DF2": -1.3, "r²SCAN+rVV10": -1.36, "optB88-vdW": -1.22, "RPBE": -1.2}}]}, {"dose": "(CH3)2NNH2", "sum": "2 (CH3)2NNH2(g) + 6 Cl* → 2 CH3NCH2(g) + N2(g) + 6 HCl(g)", "steps": [{"step": "(CH3)2NNH2(g) → (CH3)2NNH2*", "times": "2", "rev-vdW-DF2": [-1.88, 0.0, 5.0, 5.0, 4.9], "r²SCAN+rVV10": [-2.13, 0.0, 5.0, 5.0, 4.9], "optB88-vdW": [-1.88, 0.0, 5.0, 5.0, 4.9], "RPBE": [-0.72, 0.0, 5.0, 5.0, 4.9]}, {"step": "(CH3)2NNH2* → N(CH3)2* + NH2*", "times": "2", "rev-vdW-DF2": [-2.38, 0.29, 11.0, 11.4, 11.7], "r²SCAN+rVV10": [-2.5, 0.4, 9.8, 10.5, 10.9], "optB88-vdW": [-2.4, 0.25, 11.4, 11.8, 12.0], "RPBE": [-2.28, 0.3, 10.9, 11.3, 11.7], "bonds_at_the_saddle": "N–N 1.83 Å", "log10_prefactor": 14.0}, {"step": "N(CH3)2* → CH3NCH2* + H*", "times": "2", "rev-vdW-DF2": [-0.93, 0.49, 8.7, 9.4, 9.9], "r²SCAN+rVV10": [-1.16, 0.49, 8.6, 9.3, 9.8], "optB88-vdW": [-0.8, 0.57, 7.8, 8.7, 9.3], "RPBE": [-0.86, 0.54, 8.1, 8.9, 9.5], "bonds_at_the_saddle": "C–H 1.47 Å", "log10_prefactor": 13.7}, {"step": "CH3NCH2* → CH3NCH2(g)", "times": "2", "rev-vdW-DF2": [2.82, 2.82, -11.9, -6.8, -3.1], "r²SCAN+rVV10": [3.19, 3.19, -15.8, -9.9, -5.9], "optB88-vdW": [2.71, 2.71, -10.7, -5.8, -2.3], "RPBE": [1.78, 1.78, -0.8, 2.4, 4.7], "log10_prefactor": 18.1}, {"step": "NH2* → NH* + H*", "times": "2", "rev-vdW-DF2": [-0.98, 0.58, 9.0, 9.8, 10.3], "r²SCAN+rVV10": [-1.17, 9.7, 10.3, 10.8], "optB88-vdW": [-0.92, 0.66, 8.1, 9.0, 9.7], "RPBE": [-0.89, 0.66, 8.2, 9.1, 9.7], "bonds_at_the_saddle": "N–H 1.23 Å", "log10_prefactor": 14.8}, {"step": "NH* → H* + N*", "times": "2", "rev-vdW-DF2": [-0.22, 1.24, 1.7, 3.7, 5.2], "r²SCAN+rVV10": [-0.34, 1.28, 1.3, 3.4, 4.9], "optB88-vdW": [-0.2, 1.29, 1.2, 3.3, 4.8], "RPBE": [-0.24, 1.24, 1.7, 3.7, 5.2], "bonds_at_the_saddle": "N–H 1.36 Å", "log10_prefactor": 14.7}, {"step": "Cl* + H* → HCl*", "times": "6", "rev-vdW-DF2": [2.37, 2.38, -10.8, -6.2, -2.9], "r²SCAN+rVV10": [2.64, 2.66, -13.6, -8.5, -4.9], "optB88-vdW": [2.32, 2.33, -10.2, -5.7, -2.5], "RPBE": [2.18, 2.19, -8.7, -4.5, -1.5], "bonds_at_the_saddle": "Cl–H 1.32 Å", "log10_prefactor": 14.8}, {"step": "HCl* → HCl(g)", "times": "6", "rev-vdW-DF2": [0.34, 0.34, 10.9, 11.4, 11.7], "r²SCAN+rVV10": [0.43, 0.43, 10.0, 10.6, 11.1], "optB88-vdW": [0.35, 0.35, 10.8, 11.3, 11.6], "RPBE": [-0.07, 0.0, 13.0, 13.1, 13.1], "log10_prefactor": 14.4}, {"step": "2 N* → N2*", "rev-vdW-DF2": [2.17, 2.52, -13.3, -8.6, -5.3], "r²SCAN+rVV10": [2.31, 2.74, -15.6, -10.6, -7.0], "optB88-vdW": [2.24, 2.54, -13.4, -8.8, -5.5], "RPBE": [2.15, 2.49, -12.9, -8.3, -5.1], "bonds_at_the_saddle": "N–N 1.79 Å", "log10_prefactor": 13.5}, {"step": "N2* → N2(g)", "rev-vdW-DF2": [1.7, 1.7, -1.6, 1.5, 3.6], "r²SCAN+rVV10": [2.02, 2.02, -5.1, -1.4, 1.2], "optB88-vdW": [1.55, 1.55, 0.0, 2.8, 4.8], "RPBE": [0.9, 0.9, 6.9, 8.5, 9.7], "log10_prefactor": 16.4}]}]}, "competing_reactions": {"fastest_steps_of_each_reactant_and_ligand": {"WCl6*": [{"step": "WCl6* → WCl4* + 2 Cl*, with no saddle by assumption", "note": "Many starts of WCl6* fell apart as they relaxed on the learned potential PET-MAD, so the simulation lets it split and rejoin with no saddle, beside any path that has one. DFT didn't test that.", "reaction_energy_eV": {"rev-vdW-DF2": -4.83, "r²SCAN+rVV10": -5.08, "optB88-vdW": -4.57, "RPBE": -3.95}}, {"step": "WCl6* → WCl5* + Cl*", "values": "as above"}, {"step": "WCl6* + H* → WCl5* + HCl*", "note": "Its top isn't a converged saddle, but is held where a learned potential's was. In DFT further bonds parted beyond its top.", "rev-vdW-DF2": [-1.59, 7.3, 8.2, 8.9], "r²SCAN+rVV10": [-1.48, 0.39, 8.5, 9.2, 9.8], "optB88-vdW": [-1.42, 0.52, 7.1, 8.1, 8.8], "RPBE": [-1.04, 0.42, 8.2, 9.0, 9.6], "log10_prefactor": 12.7}, {"step": "WCl6* → WCl6(g)", "rev-vdW-DF2": [3.15, 3.15, -17.0, -11.4, -7.4], "r²SCAN+rVV10": [3.8, 3.8, -24.0, -17.1, -12.3], "optB88-vdW": [3.18, 3.18, -17.4, -11.7, -7.7], "RPBE": [1.64, 1.64, -1.0, 1.9, 3.8], "log10_prefactor": 16.3}], "(CH3)2NNH2*": [{"step": "(CH3)2NNH2* → N(CH3)2* + NH2*", "values": "as above"}, {"step": "(CH3)2NNH2* → CH3N(CH2)NH2* + H*", "rev-vdW-DF2": [-0.87, 0.47, 8.9, 9.5, 9.9], "r²SCAN+rVV10": [-1.06, 0.46, 9.0, 9.6, 10.0], "optB88-vdW": [-0.75, 0.57, 7.8, 8.6, 9.2], "RPBE": [-0.69, 0.59, 7.5, 8.4, 9.0], "bonds_at_the_saddle": "C–H 1.41 Å", "log10_prefactor": 13.6}, {"step": "(CH3)2NNH2* → (CH3)2NNH2(g)", "rev-vdW-DF2": [1.88, 1.88, -1.2, 2.1, 4.4], "r²SCAN+rVV10": [2.13, 2.13, -3.8, -0.1, 2.5], "optB88-vdW": [1.88, 1.88, -1.2, 2.1, 4.4], "RPBE": [0.72, 0.72, 11.2, 12.3, 13.1], "log10_prefactor": 18.7}]}, "the_precursor_alone": {"about": "One dose and purge of the precursor on the clean face at 400 °C, in rev-vdW-DF2's simulation.", "gases_given_off_less_taken_up_per_nm2": {"WCl6(g)": -16, "WCl5(g)": 14, "Cl2(g)": 6.8, "WCl4(g)": 0.17}, "left_on_each_nm2": {"Cl*": 10}, "doubt": "For its gases to leave at 400 °C, the model's crowding has to weaken their binding: WCl5's by at least 3.1 eV and Cl2's by at least 3.4 eV. On a real face they may stay, or react in another way.", "one_of_its_routes": "WCl6(g) → WCl5(g) + 1/2 Cl2(g)", "steps": [{"step": "WCl6(g) → WCl6*", "values": "as above"}, {"step": "WCl6* → WCl5* + Cl*", "values": "as above"}, {"step": "WCl5* → WCl5(g)", "rev-vdW-DF2": [5.7, 5.7, -41.7, -31.3, -24.0], "r²SCAN+rVV10": [6.14, 6.14, -46.4, -35.2, -27.3], "optB88-vdW": [5.54, 5.54, -40.0, -29.9, -22.8], "RPBE": [3.6, 3.6, -19.3, -12.8, -8.3], "log10_prefactor": 18.8}, {"step": "2 Cl* → Cl2(g)", "times": "1/2", "note": "No minimum was found for Cl2*, whose pieces stand for it.", "rev-vdW-DF2": [5.7, 5.7, -43.9, -33.5, -26.2], "r²SCAN+rVV10": [6.27, 6.27, -50.1, -38.6, -30.5], "optB88-vdW": [5.64, 5.64, -43.4, -33.0, -25.8], "RPBE": [4.76, 4.76, -34.0, -25.3, -19.2], "log10_prefactor": 16.6}]}, "by_thermodynamics": {"about": "Each reactant's most favourable overall reaction by itself or with the film, whatever its rate, among the calculated solids and this network's gases, by rev-vdW-DF2's free energy at 300 °C.", "WCl6": {"reaction": "W(s) + WCl6(g) → 2 WCl3(s)", "electronic energy, and free energy at 200, 300 and 400 °C with each gas at 1 bar, in eV": {"rev-vdW-DF2": [-1.17, -0.21, -0.03, 0.16], "r²SCAN+rVV10": [-1.44, -0.48, -0.29, -0.11], "optB88-vdW": [-1.47, -0.32, -0.14], "RPBE": [0.65, 1.61, 1.8, 1.98]}}, "(CH3)2NNH2": {"reaction": "6 W(s) + (CH3)2NNH2(g) → 2 W2N(s) + 2 WC(s) + 4 H2(g)", "electronic energy, and free energy at 200, 300 and 400 °C with each gas at 1 bar, in eV": {"rev-vdW-DF2": [-2.21, -4.57, -4.87, -5.18], "r²SCAN+rVV10": [-1.81, -4.17, -4.48, -4.78], "optB88-vdW": [-2.28, -4.64, -4.94, -5.25], "RPBE": [-0.41, -2.77, -3.07, -3.38]}, "agreement": "The functionals agree on the sign at 300 °C, where they differ by up to 1.87 eV, or 43% of its mean size."}}, "decomposition_in_the_gas": {"method": "Single points in Gaussian bases in our DFT code, on PBE0-D3(BJ) structures, for the single steps that a search with the learned potential OrbMol-v2 found likeliest. Saddles have transition-state theory's rates, and bonds that break without one a ceiling, from rejoining at every collision. The rates are for 10 Pa of the vapour in 100 Pa of N2, and are forward ones alone, so less is lost where the products rejoin. Surfaces, chains and routes of several steps aren't counted, and can be far faster. Against 5 measured rates of silanes' and aluminium alkyls' eliminations at high pressure, the rates were off by a mean factor of 18.1 in ωB97M-V, 19.8 in PBE0-D3(BJ) and 86.0 in r²SCAN-D4. As free-energy barriers, in ωB97M-V, 8 differences between them of over 0.2 eV (0.68 on average) were 29% off, and 100% had the right sign. So ωB97M-V missed our pass mark (tenfold, with differences under 50% off and 85% right in sign). No transition metal's rate was checked, nor the slowing at low pressure. These rates aren't in the simulation.", "WCl6": {"fastest_at_400_°C": "WCl6 → WCl5 + Cl", "log10 of a ceiling on the calculated channels' forward rate per second at 200, 300 and 400 °C": {"ωB97M-V": [-2.4, 0.5, 2.3], "PBE0-D3(BJ)": [-5.5, -1.7, 0.7], "r²SCAN-D4": [-8.5, -4.0, -1.0], "ωB97M(2)": [-4.7, -1.1, 1.1], "CCSD(T)": [-3.7, -0.4, 1.6]}}, "(CH3)2NNH2": {"fastest_at_400_°C": "(CH3)2NNH2 → N(CH3)2 + NH2", "log10 of a ceiling on the calculated channels' forward rate per second at 200, 300 and 400 °C": {"ωB97M-V": [-9.6, -4.9, -1.7], "PBE0-D3(BJ)": [-8.5, -4.0, -1.1], "r²SCAN-D4": [-6.3, -2.5, 0.1], "ωB97M(2)": [-10.2, -5.3, -2.0], "CCSD(T)": [-9.4, -4.7, -1.6]}}}}, "simulated_growth": {"about": "Simulated every 25 °C. Growth is the metal's atoms a nm² in the last cycle, and counts from 0.15. It's unlimited, as in chemical vapour deposition, if it's over 30 or if a dose of the precursor by itself still deposits over a quarter as much after 200 to 1,900 s of it, on the shared steps, which lack any traps or routes that this cycle's add. That deposit may then still be changing, by tenfold or more. What one reactant deposits otherwise is named at about that share, and etching is a net loss of the metal. Such rates assume an endless supply of gas. Self-limited growth needn't be saturated, since the cycle may clear the residues that stop a reactant by itself. A window is where growth is self-limited, the metal's share of the deposit is within 9 at.% of the film's, the precursor doesn't go on depositing with its residues, and no foreign solid is named. One is named only if it's favoured at the end of every dose (in unlimited growth, of the precursor's), among the elements and the incomplete set of compounds, nearly all binary, that were calculated. The face also has to hold over one atom a nm² of each of its foreign elements, even if only in whole ligands, so a solid may be favoured within a window too. Of several, the one that gains most for each of its atoms is named, though another may be more stable. All four functionals put every checked deposition from a halide, a carbonyl or RuO4 too far uphill, by about half of its enthalpy's mean size, so a lack of growth, or etching, may be false even where they agree.", "doubt": "WCl5 leaves as fast as its vapour pressure in the model allows at 50 °C in optB88-vdW. That rate is an upper bound, and the pressure can be several powers of ten off, so any etching, onset or end of growth there is unsure. Up to 400 °C the film is etched as WCl5 in only some functionals (375 to 400 °C in RPBE), so that may be their error. Up to 400 °C the film is etched as WCl4 in only some functionals (350 °C in RPBE), so that may be their error.", "rev-vdW-DF2": {"outcomes": {"50 to 150 °C": "no growth of W, with solid WCl4 favoured", "175 to 275 °C": "no growth of W, with solid WCl3 favoured", "300 to 325 °C": "no growth of W", "350 to 650 °C": "no growth of W, with solid C favoured"}, "°C": [100, 150, 200, 250, 300, 350, 400], "W in a cycle": [0, 0, 0, 0, 0, 0, 0], "W from the precursor alone": [0, 0, 0, 0, 0, 0, 0], "at_400_°C_where_the_cycles_give_no_growth": {"left_on_each_nm2": {"N*": 7.2, "Cl*": 5.5, "C2*": 3.4}}}, "r²SCAN+rVV10": {"outcomes": {"50 to 150 °C": "no growth of W, with solid WCl4 favoured", "175 to 250 °C": "no growth of W, with solid WCl3 favoured", "275 to 350 °C": "no growth of W, with solid WCl2 favoured", "375 °C": "no growth of W", "400 to 450 °C": "no growth of W, with solid C favoured", "475 to 500 °C": "no growth of W, with solid WC favoured", "525 to 650 °C": "no growth of W, with solid C favoured"}, "°C": [100, 150, 200, 250, 300, 350, 400], "W in a cycle": [0, 0, 0, 0, 0, 0, 0], "W from the precursor alone": [0, 0, 0, 0, 0, 0, 0], "at_400_°C_where_the_cycles_give_no_growth": {"left_on_each_nm2": {"Cl*": 9.6, "N*": 1.4, "C2*": 0.59}}}, "optB88-vdW": {"outcomes": {"50 °C": "no growth of W, with solid WCl2 favoured", "75 to 175 °C": "no growth of W, with solid WCl4 favoured", "200 to 275 °C": "no growth of W, with solid WCl3 favoured", "300 °C": "no growth of W, with solid WCl2 favoured", "325 °C": "no growth of W", "350 to 650 °C": "no growth of W, with solid C favoured"}, "°C": [100, 150, 200, 250, 300, 350, 400], "W in a cycle": [0, 0, 0, 0, 0, 0, 0], "W from the precursor alone": [0, 0, 0, 0, 0, 0, 0], "at_400_°C_where_the_cycles_give_no_growth": {"left_on_each_nm2": {"Cl*": 7.9, "N*": 7.1, "C2*": 1.8}}}, "RPBE": {"outcomes": {"50 to 200 °C": "no growth of W, with solid WCl2 favoured", "225 to 325 °C": "no growth of W", "350 to 550 °C": "etching, with solid WC favoured", "575 to 650 °C": "no growth of W, with solid C favoured"}, "°C": [100, 150, 200, 250, 300, 350, 400], "W in a cycle": [0, 0, 0, 0, 0, -0.24, -0.37], "W from the precursor alone": [0, 0, 0, 0, 0, -0.012, -0.24], "still_changing_in_the_last_cycle": "425 to 650 °C", "at_325_°C_where_the_cycles_give_no_growth": {"left_on_each_nm2": {"Cl*": 9.1}}}, "rev-vdW-DF2, if every adsorbate crowds every other": {"50 to 150 °C": "no growth of W, with solid WCl4 favoured", "175 to 275 °C": "no growth of W, with solid WCl3 favoured", "300 to 475 °C": "no growth of W", "500 to 650 °C": "no growth of W, with solid WC favoured"}, "rev-vdW-DF2, if a metal atom can join or leave the film with one halogen, as at a kink": {"50 to 150 °C": "no growth of W, with solid WCl4 favoured", "175 to 275 °C": "no growth of W, with solid WCl3 favoured", "300 to 325 °C": "no growth of W", "350 to 375 °C": "no growth of W, with solid C favoured", "400 °C": "no growth of W, with solid WC favoured", "425 to 650 °C": "no growth of W, with solid C favoured"}}, "one_simulated_cycle": {"about": "Cycle 100 of rev-vdW-DF2's simulation at 400 °C, on each nm². Only the largest amounts are given.", "doses": [{"dose": "WCl6", "gases_given_off_less_taken_up": {"WCl6(g)": -12, "WCl5(g)": 12, "Cl2(g)": 6.1, "WCl4(g)": 0.0055}, "left_after_its_purge": {"N*": 7.2, "Cl*": 5.5, "C2*": 3.4}}, {"dose": "(CH3)2NNH2", "gases_given_off_less_taken_up": {"HCl(g)": 0.01}, "left_after_its_purge": {"N*": 7.2, "Cl*": 5.5, "C2*": 3.4}}]}, "simulated_window_up_to_400_°C": {"rev-vdW-DF2": "none", "r²SCAN+rVV10": "none", "optB88-vdW": "none", "RPBE": "none", "agreement": "No functional has one.", "rev-vdW-DF2, if every adsorbate crowds every other": "none", "rev-vdW-DF2, if a metal atom can join or leave the film with one halogen, as at a kink": "none"}}